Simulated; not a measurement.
{"formula": "Ti3O5(SO3)", "space_group": "P1", "property": "electric field gradients and quadrupole couplings", "method": {"name": "r²SCAN+U (U = 1.4 eV on Ti)", "program": "dft", "known_error": "In our tests on 74 crystals, none a known magnet or with a U, 83 quadrupole couplings lay typically 10% from the measured ones, but small ones can be far off, and in four salts with nearly degenerate d orbitals Fe's Mössbauer splittings were mostly 1.6 to 3 times too large."}, "notes": ["The gradients are for atoms at rest. Vzz is the tensor's principal value of largest size. A coupling is the size of eQVzz/h, for the isotope's tabulated quadrupole moment Q (Stone, IAEA, INDC(NDS)-0833, 2021). A site's number counts its element's sites in the structure's order.", "The remaining notes are on the crystal's structure and ground state.", "In our tests on oxides, the gap in r²SCAN with a U missed measured ones by 0.5 eV on average, and was about as often too wide as too narrow."], "caution": "Some of these results are doubtful; see the notes after them.", "structure": {"cell": {"a": 5.14, "b": 5.273, "c": 6.255, "alpha": 86.02, "beta": 78.23, "gamma": 68.89}, "sites": [["Ti", "1a", 0, 0, 0], ["Ti", "1a", 0.1986, 0.9454, 0.5166], ["Ti", "1a", 0.451, 0.3353, 0.7093], ["S", "1a", 0.7917, 0.5389, 0.2192], ["O", "1a", 0.0898, 0.9064, 0.2694], ["O", "1a", 0.2304, 0.7107, 0.7821], ["O", "1a", 0.2583, 0.1803, 0.9127], ["O", "1a", 0.3558, 0.202, 0.4859], ["O", "1a", 0.5664, 0.6159, 0.4375], ["O", "1a", 0.6921, 0.3523, 0.1011], ["O", "1a", 0.7223, 0.7969, 0.084], ["O", "1a", 0.8365, 0.135, 0.705]], "relaxed_in": "r²SCAN+U (U = 1.4 eV on Ti)", "starting_structure": "a calculated one from the Alexandria database"}, "values": {"sites": {"Ti1": {"Vzz_1e21_V_per_m2": 3.83, "asymmetry": 0.46, "Vzz_axis": "at 62° to its shortest bond (to O)", "isotope": "49Ti", "quadrupole_coupling_size_MHz": 22.9, "highest_NQR_line_MHz": 4.8}, "Ti2": {"Vzz_1e21_V_per_m2": -2.57, "asymmetry": 0.71, "Vzz_axis": "at 88° to its shortest bond (to O)", "isotope": "49Ti", "quadrupole_coupling_size_MHz": 15.3, "highest_NQR_line_MHz": 3.11}, "Ti3": {"Vzz_1e21_V_per_m2": 4.33, "asymmetry": 0.71, "Vzz_axis": "at 67° to its shortest bond (to O)", "isotope": "49Ti", "quadrupole_coupling_size_MHz": 25.9, "highest_NQR_line_MHz": 5.25}, "S": {"Vzz_1e21_V_per_m2": -21.8, "asymmetry": 0.13, "isotope": "33S", "quadrupole_coupling_size_MHz": 36.5, "highest_NQR_line_MHz": 18.3}, "O1": {"Vzz_1e21_V_per_m2": 2.44, "asymmetry": 0.85, "isotope": "17O", "quadrupole_coupling_size_MHz": 1.51, "highest_NQR_line_MHz": 0.409}, "O2": {"Vzz_1e21_V_per_m2": -4.26, "asymmetry": 0.42, "isotope": "17O", "quadrupole_coupling_size_MHz": 2.63, "highest_NQR_line_MHz": 0.765}, "O3": {"Vzz_1e21_V_per_m2": 1.96, "asymmetry": 0.27, "isotope": "17O", "quadrupole_coupling_size_MHz": 1.21, "highest_NQR_line_MHz": 0.359}, "O4": {"Vzz_1e21_V_per_m2": 2.39, "asymmetry": 0.83, "isotope": "17O", "quadrupole_coupling_size_MHz": 1.48, "highest_NQR_line_MHz": 0.403}, "O5": {"Vzz_1e21_V_per_m2": 12.9, "asymmetry": 0.34, "isotope": "17O", "quadrupole_coupling_size_MHz": 8.01, "highest_NQR_line_MHz": 2.35}, "O6": {"Vzz_1e21_V_per_m2": 12.6, "asymmetry": 0.3, "isotope": "17O", "quadrupole_coupling_size_MHz": 7.8, "highest_NQR_line_MHz": 2.3}, "O7": {"Vzz_1e21_V_per_m2": 12.8, "asymmetry": 0.13, "isotope": "17O", "quadrupole_coupling_size_MHz": 7.95, "highest_NQR_line_MHz": 2.38}, "O8": {"Vzz_1e21_V_per_m2": -3.37, "asymmetry": 0.69, "isotope": "17O", "quadrupole_coupling_size_MHz": 2.09, "highest_NQR_line_MHz": 0.581}}}, "ground_state": {"method": "r²SCAN+U", "program": "dft", "energy_above_hull_meV_per_atom": 128, "magnetic_order": "none"}, "notes_on_the_results": {"notes": ["Where the asymmetry is near 1, Vzz's sign and axis say little."]}, "run_times": {"this_property": ["r²SCAN+U single point with electric field gradients (12 atoms, 280 k-points): 9 s on 16 vCPUs (AMD EPYC)."]}}